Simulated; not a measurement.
{"formula": "MnRh2O4", "space_group": "Fd-3m", "property": "relaxed structure and formation energy", "method": {"name": "r²SCAN+U (U = 1.7 eV on Mn)", "program": "dft", "known_error": "On oxides and halides with a U in our tests, it missed measured formation enthalpies by 0.03 eV per atom and volumes by 1% on average. Its competing phases and elements may have used any of our builds. Put on one zero, their energies agreed within 0.13 meV per atom in nine of ten, but about one magnetic run in fifty ended in another state."}, "notes": ["A learned potential took the relaxation's first steps, and DFT finished it. No distortion of lower symmetry was looked for, except any that an order of spins or orbitals brings, so the crystal may be unstable against one.", "The hull is built from a list of measured and predicted phases of these elements, in the same method. Most of those were relaxed by a learned potential and then loosely by DFT, which in a few left the potential's cell as it was.", "The energies of the metals with a U, and of O₂, F₂ and Cl₂, each have a shift that is fitted to measured formation enthalpies.", "The formation energy is relative to Mn's fitted energy, fcc Rh and O₂'s fitted energy.", "Our list of phases has no other structure of this formula, so none was compared.", "In our tests on oxides, the gap in r²SCAN with a U missed measured ones by 0.5 eV on average, and was about as often too wide as too narrow.", "r²SCAN+U can choose the wrong magnetic order, or give one to a crystal that really has none."], "values": {"formation_energy_eV_per_atom": -1.326, "energy_above_hull_meV_per_atom": 0, "band_gap_eV": 1.31, "gap_is_direct": true, "least_direct_gap_eV": 1.31, "density_g_per_cm3": 6.7, "volume_Å3_per_atom": 11.49, "magnetic_order": "antiferromagnetic", "kind_of_order_is_decided_in_this_method": true, "net_moment_μB_per_formula_unit": 0.0, "dimensions_of_bonding": 3, "is_polar": false, "nearest_neighbours_Å": {"Rh–O": 2.05, "Mn–O": 2.06}, "neighbours": {"Mn": "4 O at 2.06 Å [MnO₄ tetrahedron]", "Rh": "6 O at 2.05 Å [RhO₆ octahedron, angles 84 to 96°]", "O": "3 Rh at 2.05 Å and 1 Mn at 2.06 Å"}, "shortest_distances_of_other_pairs_Å": {"Rh–Rh": 3.05, "Mn–Rh": 3.58, "Mn–Mn": 3.74}, "lowest_mixture_of_other_formulas": [{"formula": "Rh2O3", "space_group": "Pbcn", "share_of_atoms": 0.635, "formation_energy_eV_per_atom": -0.983, "structure_is_from": "the Materials Project"}, {"formula": "Mn3O4", "space_group": "I4_1/amd", "share_of_atoms": 0.333, "formation_energy_eV_per_atom": -2.061}, {"formula": "Rh", "share_of_atoms": 0.032}], "energy_above_that_mixture_meV_per_atom": -15}, "structure": {"origin_choice": 2, "cell": {"a": 8.634}, "sites": [["Mn", "8a", 0.125, 0.125, 0.125], ["Rh", "16d", 0.5, 0.5, 0.5], ["O", "32e", 0.2627, 0.2627, 0.2627]], "relaxed_in": "r²SCAN+U (U = 1.7 eV on Mn)", "before_relaxation": {"source": "a calculated one from the Materials Project", "space_group": "Fd-3m", "origin_choice": 2, "cell": {"a": 8.618}, "sites": [["Mn", "8a", 0.125, 0.125, 0.125], ["Rh", "16d", 0.5, 0.5, 0.5], ["O", "32e", 0.2618, 0.2618, 0.2618]]}}, "notes_on_the_results": {"notes": ["Through its 4 O, Mn shares corners with 12 Rh. Through its 6 O, Rh shares edges with 6 Rh, and corners with 6 Mn.", "The relaxed crystal is itself among the listed phases, one from the Materials Project, and the Materials Project or the COD lists a sample in its space group.", "Occupations of the d shells' natural orbitals, out of 1 for each spin, with U = 1.7 eV on Mn: Mn, majority 0.99 × 2, 0.98 × 3 and minority 0.08 × 3, 0.03 × 2.", "The band gap is direct, at X."]}, "run_times": {"relaxation_and_ground_state": ["r²SCAN+U single point, 8 runs (spin-polarised): from 7 s (14 atoms, 4×4×4 k-mesh) to 26 s (14 atoms, 6×6×6 k-mesh) on 4 vCPUs (Intel Xeon), summing to 1.7 min.", "r²SCAN+U relaxation (14 atoms, 4×4×4 k-mesh, spin-polarised, 5 steps): 18 s on 4 vCPUs (Intel Xeon Platinum 8259CL).", "r²SCAN+U single point with band energies, 3 runs (14 atoms, 6×6×6 k-mesh, spin-polarised): from 16 s (bands at 17 k-points) to 52 s (bands at 21 k-points) on 4 vCPUs, summing to 86 s.", "Together these used 14 vCPU-minutes."]}}